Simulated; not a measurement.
{"formula": "C12H14N2OS", "space_group": "P-1", "property": "Bader charges", "method": {"name": "r²SCAN+rVV10, with Bader's analysis of the density", "program": "our DFT code", "known_error": "In our tests on over 100 crystals, our DFT code's and VASP's mean charges of an element differed by 0.01 e in the median, and by about 0.3 e at most, in perchlorates, where our DFT code's match a calculation with all the electrons."}, "notes": ["Sites are numbered by element in the order of the structure's list, and are given only where an element's atoms differ by 0.05 e or more.", "A Bader charge is not an oxidation state: in a salt it's usually smaller, and in an alloy it also counts how the atoms share the space.", "Our own script averages the atoms' charges, and gives any maximum of the density on a bond between two like atoms of a non-metal or metalloid to those atoms.", "The remaining notes are on the crystal's structure and ground state.", "In a crystal of molecules, the gap in r²SCAN+rVV10 was typically 35 to 45% narrower than by G₀W₀ in our tests."], "structure": {"cell": {"a": 7.263, "b": 8.921, "c": 9.35, "alpha": 111.36, "beta": 88.86, "gamma": 101.46}, "sites": [["C", "2i", 0.0343, 0.322, 0.0498], ["C", "2i", 0.068, 0.7964, 0.1007], ["C", "2i", 0.2309, 0.3958, 0.026], ["C", "2i", 0.2351, 0.3475, 0.5112], ["C", "2i", 0.2652, 0.9008, 0.4768], ["C", "2i", 0.2574, 0.6306, 0.5049], ["C", "2i", 0.2822, 0.1265, 0.8454], ["C", "2i", 0.2861, 0.5314, 0.5847], ["C", "2i", 0.2992, 0.8024, 0.5703], ["C", "2i", 0.367, 0.6092, 0.7344], ["C", "2i", 0.3722, 0.8771, 0.7238], ["C", "2i", 0.4106, 0.7794, 0.8026], ["H", "2i", 0.0392, 0.5779, 0.8954], ["H", "2i", 0.0399, 0.2588, 0.1301], ["H", "2i", 0.075, 0.735, 0.1815], ["H", "2i", 0.103, 0.3076, 0.4416], ["H", "2i", 0.1147, 0.8965, 0.4626], ["H", "2i", 0.2123, 0.8487, 0.0842], ["H", "2i", 0.1998, 0.573, 0.3865], ["H", "2i", 0.2193, 0.2912, 0.5981], ["H", "2i", 0.3183, 0.852, 0.3625], ["H", "2i", 0.3344, 1.0297, 0.5303], ["H", "2i", 0.3437, 0.2984, 0.4361], ["H", "2i", 0.3958, 0.5353, 0.798], ["H", "2i", 0.4697, 0.3489, 0.9159], ["H", "2i", 0.4709, 0.8397, 0.9198], ["O", "2i", 0.3021, 0.5418, 0.0963], ["N", "2i", 0.3309, 0.2963, 0.9224], ["N", "2i", 0.4159, 0.049, 0.8022], ["S", "2i", 0.0431, 0.0296, 0.8115]], "relaxed_in": "r²SCAN+rVV10", "starting_structure": "a measured one from the Crystallography Open Database"}, "values": {"mean_charges_e": {"C": 0.22, "H": 0.08, "O": -1.24, "N": -1.33, "S": 0.12}, "charges_of_unlike_sites_e": {"C1": 0.01, "C2": -0.1, "C3": 1.49, "C4": -0.02, "C5": -0.03, "C6": -0.05, "C7": 1.08, "C8": 0.0, "C9": -0.01, "C10": -0.05, "C11": 0.36, "C12": -0.06, "H1": 0.06, "H2": 0.08, "H3": 0.07, "H4": 0.03, "H5": 0.02, "H6": 0.1, "H7": 0.04, "H8": 0.0, "H9": 0.05, "H10": 0.03, "H11": 0.05, "H12": 0.04, "H13": 0.53, "H14": 0.06}, "mean_basin_volumes_Å3": {"C": 9.4, "H": 6.3, "O": 17.2, "N": 14.5, "S": 25.0}}, "ground_state": {"method": "r²SCAN+rVV10", "program": "our DFT code", "energy_above_hull_meV_per_atom": 157, "magnetic_order": "none"}, "notes_on_the_results": {"notes": ["The remaining notes are on the crystal's structure and ground state.", "Its volume ends 8% smaller and its cell's c ends 7% shorter than in the measured structure from which it began. The calculation leaves out thermal and zero-point expansion."]}, "run_times": {"this_property": ["Our DFT code, r²SCAN+rVV10 single point with Bader charges (60 atoms, 80 k-points): 47 s on 16 vCPUs (Intel Xeon)."]}}